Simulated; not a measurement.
{"formula": "Ba8In8O19", "space_group": "Cm", "property": "Seebeck coefficient against doping and temperature", "of": {"carriers": "electrons"}, "method": {"name": "Boltzmann equation at a constant relaxation time, on HSE06's bands with spin–orbit coupling, as our own script fitted them to its levels and r²SCAN's", "program": "The DFT code and BoltzTraP2 26.3.1", "known_error": "In our only tests with gaps over 1 eV in r²SCAN, on three oxides and TiCoSb, whose gaps reach 2.2 eV, it fell short of all 14 measured coefficients, typically by a third."}, "notes": ["BoltzTraP2 interpolated the bands from 88 k-points that symmetry leaves distinct, and misses further points near the edges by about 4 meV.", "Each mass is that of one parabolic band with as many electrons and the same conductivity or Seebeck coefficient.", "The values without an axis are for grains of all orientations side by side. In so low a symmetry the axes are the conductivity's principal ones, which are found anew at each doping and temperature.", "While one sign of carrier conducts, the coefficient depends on how the relaxation time changes with energy, and not on its length. The second set of values has scattering in proportion to the density of states, which in doped crystals missed measurements by more, nearly always falling short, and sometimes had the wrong sign.", "The highest power factor is sought among the dopings of 10¹⁷ to 10²¹ per cm³ that give the coefficient the carriers' own sign, and leave the Fermi level within 0.5 eV of the gap.", "Doping only moves the Fermi level in the static crystal's bands, which is crude at 10²¹ per cm³. Phonon drag and polarons are left out, and whether the crystal can be so doped or so heated isn't calculated.", "The remaining notes are on the crystal's structure and ground state.", "The gap of an oxide of Zn, Cd, In or tetravalent Sn in r²SCAN is often half the real one."], "caution": "Some of these results are doubtful; see the notes after them.", "values": {"net_doping_per_cm3": [1e+18, 1e+19, 1e+20, 1e+21], "seebeck_coefficient_microvolt_per_K": {"300 K": [-413, -221, -73, -11], "600 K": [-504, -308, -132, -19], "900 K": [-556, -360, -173, -27]}, "seebeck_coefficient_with_scattering_by_density_of_states_microvolt_per_K": {"300 K": [-361, -175, -43, 18], "600 K": [-450, -255, -85, 24], "900 K": [-499, -302, -118, 23]}, "seebeck_coefficient_by_axis_microvolt_per_K": {"best conducting": {"300 K": [-414, -223, -75, -16], "600 K": [-507, -311, -136, -27], "900 K": [-562, -365, -180, -36]}, "second": {"300 K": [-410, -219, -72, -2], "600 K": [-500, -304, -129, -4], "900 K": [-552, -354, -168, -9]}, "third": {"300 K": [-412, -221, -72, -8], "600 K": [-502, -305, -127, -14], "900 K": [-551, -354, -166, -20]}}, "conductivity_over_relaxation_time_1e18_per_ohm_m_s": {"300 K": [0.053, 0.53, 4.9, 27], "600 K": [0.05, 0.5, 4.7, 25], "900 K": [0.046, 0.46, 4.3, 23]}, "conductivity_over_relaxation_time_by_axis_1e18_per_ohm_m_s": {"best conducting": {"300 K": [0.077, 0.77, 7.3, 46], "600 K": [0.074, 0.73, 7.0, 43], "900 K": [0.069, 0.69, 6.5, 40]}, "second": {"300 K": [0.044, 0.43, 3.9, 18], "600 K": [0.04, 0.4, 3.7, 17], "900 K": [0.036, 0.36, 3.3, 15]}, "third": {"300 K": [0.039, 0.39, 3.6, 16], "600 K": [0.037, 0.36, 3.3, 15], "900 K": [0.033, 0.33, 3.0, 14]}}, "fermi_level_above_the_conduction_band_bottom_eV": {"300 K": [-0.06, 0.01, 0.14, 0.5], "600 K": [-0.17, -0.05, 0.12, 0.49], "900 K": [-0.31, -0.13, 0.08, 0.47]}, "conductivity_mass_in_electron_masses": {"300 K": [0.53, 0.53, 0.57, 1.1], "600 K": [0.56, 0.57, 0.6, 1.1], "900 K": [0.61, 0.62, 0.66, 1.2]}, "seebeck_mass_in_electron_masses": {"300 K": [0.53, 0.54, 0.55, 0.36], "600 K": [0.54, 0.54, 0.55, 0.32], "900 K": [0.54, 0.54, 0.55, 0.3]}, "highest_power_factor_over_relaxation_time_1e10_W_per_m_K2_s": {"300 K": 3.1, "600 K": 8.2, "900 K": 13}, "doping_at_that_power_factor_per_cm3": {"300 K": 3e+19, "600 K": 9e+19, "900 K": 1e+20}, "seebeck_coefficient_at_that_power_factor_microvolt_per_K": {"300 K": -132, "600 K": -142, "900 K": -157}, "gap_of_these_bands_eV": 2.49}, "structure": {"cell": {"a": 8.632, "b": 16.593, "c": 8.498, "beta": 91.66}, "sites": [["Ba", "4b", 0, 0.1372, 0], ["Ba", "4b", -0.0008, 0.36, 0.5024], ["Ba", "4b", 0.0183, 0.3614, 0.9884], ["Ba", "4b", 0.0235, 0.1454, 0.4871], ["In", "2a", 0.2398, 0, 0.7801], ["In", "2a", 0.3007, 0, 0.2261], ["In", "2a", 0.7503, 0, 0.3308], ["In", "2a", 0.8013, 0, 0.6852], ["In", "4b", 0.2585, 0.2526, 0.2419], ["In", "4b", 0.2576, 0.2527, 0.7441], ["O", "2a", 0.0053, 0, 0.8278], ["O", "2a", 0.365, 0, 0.9926], ["O", "2a", 0.5077, 0, 0.3554], ["O", "4b", 0.0074, 0.2412, 0.7469], ["O", "4b", 0.008, 0.2595, 0.2471], ["O", "4b", 0.2162, 0.1133, 0.2605], ["O", "4b", 0.2198, 0.3883, 0.7602], ["O", "4b", 0.2604, 0.2583, 0.4926], ["O", "4b", 0.2619, 0.243, 0.9933], ["O", "4b", 0.275, 0.1144, 0.702], ["O", "4b", 0.2832, 0.39, 0.2181]], "relaxed_in": "r²SCAN", "starting_structure": "a calculated one from the Materials Project"}, "ground_state": {"method": "r²SCAN", "program": "dft", "energy_above_hull_meV_per_atom": 15, "magnetic_order": "none"}, "notes_on_the_results": {"notes": ["The bands are r²SCAN's, corrected by a fit to HSE06's own levels at 58 k-points. Near the edges the fit misses a point that is left out of it by about 18 meV, on average.", "The bands have a gap of 2.49 eV, against a gap of 1.86 eV in r²SCAN with spin–orbit coupling.", "Within 0.3 eV of their bottom, the conduction bands have minima at Γ (one valley). Near the valence band's top the fit misses one of HSE06's own levels by 30 meV."]}, "run_times": {"this_property": ["r²SCAN+SOC single point with band energies, 8 runs (35 atoms, 16 k-points): from 52 s (bands at 4 k-points) to 4.5 min (bands at 38 k-points) on 16 vCPUs (Intel Xeon), summing to 16 min.", "Gaussian-process model of a hybrid's correction to the bands, 5 runs: 1 to 2 s each on 4 vCPUs, summing to 7 s.", "HSE06+SOC single point with band energies, 9 runs (35 atoms, 6 k-points, bands at 6 k-points, light settings): 6.3 to 9.0 min each on 32 vCPUs (Intel Xeon), summing to 69 min.", "BoltzTraP2, band interpolation and Boltzmann transport (35 atoms, 20 bands, 88 irreducible k-points): 4 s on 4 vCPUs (AMD EPYC).", "BoltzTraP2, band interpolation and search for valleys (35 atoms, 20 bands, 88 irreducible k-points): 2 s on 4 vCPUs (AMD EPYC).", "Together these used 41 vCPU-hours."]}}